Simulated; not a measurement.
{"formula": "Mg2RhIrO6", "space_group": "R3", "property": "lattice thermal conductivity", "of": {"temperature_K": 600}, "method": {"name": "the phonons' Boltzmann equation with three-phonon, four-phonon and isotope scattering but none by electrons or spins, and wave-like tunnelling between branches, on forces from r²SCAN", "program": "The DFT code, phono3py 4.13 and FourPhonon 1.3, with our own scripts for the force constants", "known_error": "In our test on six metals, against the lattice's part in published calculations that have the electrons' scattering, three came within 15% and three were about 2 to 4 times too high, and four carbides and nitrides that we checked for their high values were 4 to 9 times too high."}, "notes": ["Rh and Ir are ordered here on sites with like surroundings, over which a real sample may mix them at random. The conductivity is the ordered model's. Scattering by disorder is left out, so the disordered alloy's may be several times lower, above all where it mixes unlike masses.", "The conductivity is a mean over directions, for the perfect lattice as it is at 0 K, whether or not that survives to this temperature.", "The force constants were fitted to the forces in 142 randomly displaced supercells, without the long-range forces of Born charges, which need a gap.", "The forces are those of the ferromagnetic state that was calculated, at 0 K. Heat that the spins carry is left out, and so is their scattering of phonons. That scattering would lower the lattice's part, above all where the spins are disordered.", "In r²SCAN the crystal has no gap, or one of under 0.1 eV. Heat that electrons carry, which is most of a good metal's, is left out, and so is their scattering of phonons. In our test, InAs, InSb and black phosphorus, whose calculated gaps are under 0.1 eV, came within 13% of their measured conductivities. Cu, TiC and θ-TaN came within 15% of the lattice's part in published calculations that have that scattering, but W was 4 times as high. Al was about 2 to 3.5 times as high as published even without it. TiN, HfN, TaC and NbC, which were checked for their high values, were 4 to 9 times as high as published lattice parts.", "The strongest bonds set the cubic forces' share, which says little of a loosely held atom.", "The carriers' medians are weighted by the heat that each mode carries, and that of the free path needn't be the product of the other two. These medians follow whichever modes still carry the heat, so more scattering can raise them.", "Branches are counted from the lowest at each wavevector.", "The phonons' mesh has 1,089 wavevectors, and a listed mode's share of the heat is that of all its equivalent wavevectors together. The modes nearest Γ also stand for the longer waves that the mesh misses, so their shares, and those of the lowest frequencies, depend on the mesh.", "Tunnelling between branches is in the conductivity, and is left out of the shares of the heat and of the medians.", "An element's sites are numbered in the order in which the structure lists them.", "The heat capacity and the diffusivity too are the vibrations' alone.", "The supercells' electrons are smeared by 0.2 eV, which weakens any anomaly that comes from the Fermi surface.", "Wavevectors q are in the reciprocal axes of the conventional cell.", "The values leave out spin–orbit coupling.", "The remaining notes are on the crystal's structure and ground state.", "Without a U, r²SCAN can turn an insulating oxide or halide with moments into a metal.", "The magnetic orders were compared without spin–orbit coupling, which is strong on Ir, and can change which is lowest.", "r²SCAN can give a metal moments that are too large, or that the real one lacks, and can choose the wrong order."], "caution": "The crystal's structure or ground state is in some doubt; see the notes after the results.", "values": {"conductivity_W_per_m_K": 5.1, "conductivity_by_axis_W_per_m_K": {"a": 4.8, "b": 4.8, "c": 5.7}, "isotopically_pure_conductivity_W_per_m_K": 5.1, "conductivity_in_100_nm_grains_W_per_m_K": 3.7, "conductivity_by_axis_within_one_100_nm_grain_W_per_m_K": {"a": 3.5, "b": 3.5, "c": 4.1}, "frequency_below_which_heat_is_carried_in_100_nm_grains_cm-1": {"50%": 93, "90%": 188}, "percent_of_heat_by_the_lowest_three_branches_in_100_nm_grains": 86, "lattice_thermal_diffusivity_mm2_per_s": 1.4, "isochoric_heat_capacity_MJ_per_m3_K": 3.69, "heat_carriers": {"median_free_path_nm": 24, "median_speed_km_per_s": 3.4, "median_lifetime_ps": 6.3, "percent_of_heat_capacity_that_carries_half_the_heat": 0.66}, "frequency_below_which_heat_is_carried_cm-1": {"50%": 75, "90%": 155}, "percent_of_heat_by_frequency_cm-1": {"0 to 25": 4, "25 to 50": 24, "50 to 75": 22, "75 to 100": 18, "100 to 125": 16, "125 to 150": 6, "150 to 175": 2, "175 to 200": 2, "200 to 225": 1, "225 to 250": 1, "over 250": 5}, "percent_of_heat_by_branch": {"1": 37, "2": 19, "3": 34, "4": 1, "5": 2, "6": 1, "7 to 30": 5}, "modes_that_carry_the_most_heat": [{"branch": 3, "at": "q = (1/11, 0, 0)", "equivalent_wavevectors": 6, "frequency_cm-1": 46, "speed_km_per_s": 6.5, "lifetime_ps": 24, "percent_of_heat": 7.7}, {"branch": 3, "at": "q = (0, 0, 1/3)", "equivalent_wavevectors": 2, "frequency_cm-1": 50, "speed_km_per_s": 6.1, "lifetime_ps": 41, "percent_of_heat": 5.3}, {"branch": 1, "at": "q = (1/11, 0, 0)", "equivalent_wavevectors": 6, "frequency_cm-1": 24, "speed_km_per_s": 3.6, "lifetime_ps": 40, "percent_of_heat": 3.9}, {"branch": 1, "at": "q = (1/11, 0, 1/3)", "equivalent_wavevectors": 6, "frequency_cm-1": 33, "speed_km_per_s": 3.2, "lifetime_ps": 42, "percent_of_heat": 3.3}, {"branch": 1, "at": "q = (0, 1/11, 1/3)", "equivalent_wavevectors": 6, "frequency_cm-1": 32, "speed_km_per_s": 3.2, "lifetime_ps": 35, "percent_of_heat": 2.8}, {"branch": 3, "at": "q = (1/11, 1/11, 0)", "equivalent_wavevectors": 6, "frequency_cm-1": 77, "speed_km_per_s": 6.1, "lifetime_ps": 9.1, "percent_of_heat": 2.1}, {"branch": 3, "at": "q = (1/11, 0, 1/3)", "equivalent_wavevectors": 6, "frequency_cm-1": 70, "speed_km_per_s": 6.3, "lifetime_ps": 6.9, "percent_of_heat": 2.1}, {"branch": 2, "at": "q = (1/11, 0, 0)", "equivalent_wavevectors": 6, "frequency_cm-1": 26, "speed_km_per_s": 3.8, "lifetime_ps": 15, "percent_of_heat": 1.6}], "heat_capacity_weighted_anharmonic_linewidth_percent_of_frequency": 3.1, "cubic_forces_at_classical_thermal_displacements_percent_of_harmonic": 20, "four_phonon_percent_of_heat_carrying_phonons_scattering": 10, "tunnelling_percent_of_conductivity": 8}, "structure": {"cell": {"a": 5.107, "c": 13.732}, "sites": [["Mg", "3a", 0, 0, 0], ["Mg", "3a", 0, 0, 0.4987], ["Rh", "3a", 0, 0, 0.2007], ["Ir", "3a", 0, 0, 0.7003], ["O", "9b", 0.0314, 0.3464, 0.7744], ["O", "9b", 0.0361, 0.679, 0.2759]], "relaxed_in": "r²SCAN", "starting_structure": "a calculated one from the Alexandria database"}, "ground_state": {"method": "r²SCAN", "program": "dft", "energy_above_hull_meV_per_atom": 90, "magnetic_order": "ferromagnetic"}, "notes_on_the_results": {"notes": ["The conductivity would be 11% higher without four-phonon scattering, and unchanged in the relaxation-time approximation.", "Our own correction for the longest sound waves, which phono3py's mesh samples poorly, gives 13% of the conductivity.", "The grains' walls are taken to scatter every phonon. The conductivity in grains includes 0.40 W/(m K) of tunnelling, which was calculated again with the walls' scattering added to the modes' widths. The values by axis within one grain include tunnelling.", "Tunnelling isn't calculated again for the mean values without four-phonon scattering and with one isotope of each element, but is held at 0.40 W/(m K).", "By the fitted force constants, the lowest optical mode at Γ is 196 cm⁻¹, moving the atoms mostly along c, with 33% of its kinetic energy on Rh, 33% on Ir and 31% on Mg (24% on Mg1); and the lowest mode of the waves that double the cell, at q = (0, 1/2, 1), is 109 cm⁻¹, with 56% of its kinetic energy on Ir, 19% on Rh and 16% on O. A mode can be low because its atoms are heavy, so these shares needn't show which atom is held most loosely.", "A separate calculation of its harmonic spectrum, by frozen waves, found no imaginary mode at its own wavevectors.", "The remaining notes are on the crystal's structure and ground state.", "The Rh and Ir ions lie on a symmetry axis and, by a rough count from the net moment, may have their d level partly filled, and no run started from a Jahn–Teller distortion that alternates from ion to ion. So r²SCAN could have missed a gap that needs such a distortion, or an order of the orbitals or charges.", "Spin–orbit coupling takes the ground state's density of states at the Fermi level from 0.29 to 0.16 per eV per atom."]}, "run_times": {"this_property": ["Drawing of randomly displaced supercells: 1 s on 4 vCPUs (AMD EPYC).", "r²SCAN single point, 146 runs (spin-polarised): from 17 s (30 atoms, 60 k-points) to 2.3 min (50 atoms, 98 k-points) on 16 vCPUs, summing to 96 min.", "phono3py and FourPhonon, phonon Boltzmann transport with three-phonon scattering and randomly sampled four-phonon processes, after a fit of force constants to given forces (10 atoms, 1,089 three-phonon q-points): 4.9 min on 16 vCPUs (AMD EPYC).", "Together these used 27 vCPU-hours."]}}